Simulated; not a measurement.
{"formula": "CsV2O4(IO3)3", "space_group": "Ima2", "property": "orbital make-up of the electronic states", "method": {"name": "r²SCAN, with Löwdin's projections of the states", "program": "our DFT code", "known_error": "In our tests on 61 crystals, our DFT code and VASP agreed within 0.05 eV on a centre and 1 point on a share nine times in ten, but another choice of orbitals often changes a share by 10 to 60% of itself, and typically moves a centre by 0.1 eV, or by 0.3 for an early metal's d and 0.7 for a metal's p."}, "notes": ["Our DFT code projects the states on free atoms' orbitals, made orthogonal by Löwdin's method, and our own script averages over energy, so counts and shares are approximate.", "A shell's centre is the mean energy of the middle 80% of its filled states, over all its element's atoms, and its marks are the means around their 10% and 90% points. Its count includes its share of the bonds, so a formally empty shell has one too.", "What a shell has below the lowest energy that is counted, as in the 2s bands of N, O and F, is left out, so its count can be short.", "Energies are from the valence-band top, and states are counted down to −12 eV, or −17 for Cs 5p. A shell may have gaps between its marks, so its centre is a mean and needn't be a level. Weight in a distant band can pull a mark far out, and the centre too.", "The shares of the highest filled and the lowest empty state are means over any states that are degenerate with them. Those within 0.3 eV can differ, since a flatter band nearby can outweigh that state.", "The rest of the states lies in shells that aren't named, such as most elements' outer s, or in no orbital, as between the atoms. Most metals' empty p shells aren't projected on, so their neighbours' counts and shares take in part of that weight.", "The empty d shell of Cs isn't projected on, so the other atoms' shares take in part of that weight.", "These states are calculated without spin–orbit coupling, which would split Cs 5p and I 5p.", "The remaining notes are on the crystal's structure and ground state.", "The gap in r²SCAN is typically 20 to 30% too narrow, by our tests."], "structure": {"cell": {"a": 13.883, "b": 10.477, "c": 8.155}, "sites": [["Cs", "4b", 0.25, 0.1087, 0.0002], ["V", "8c", 0.129, 0.0169, 0.492], ["I", "4b", 0.25, 0.7312, 0.2198], ["I", "8c", 0.0075, 0.2446, 0.2661], ["O", "4a", 0, 0, 0.5299], ["O", "4b", 0.25, 0.5134, 0.9118], ["O", "4b", 0.25, 0.6719, 0.4256], ["O", "8c", 0.0198, 0.1661, 0.9524], ["O", "8c", 0.0979, 0.6454, 0.8081], ["O", "8c", 0.1041, 0.123, 0.3005], ["O", "8c", 0.1491, 0.6286, 0.1468], ["O", "8c", 0.1517, 0.1276, 0.6227]], "relaxed_in": "r²SCAN", "starting_structure": "a calculated one from the Materials Project"}, "values": {"filled_shells": {"Cs 5p": {"electrons_per_atom": 6.0, "centre_eV": -5.93, "lower_mark_eV": -6.3, "upper_mark_eV": -4.8}, "V 3d": {"electrons_per_atom": 2.9, "centre_eV": -3.63, "lower_mark_eV": -5.6, "upper_mark_eV": -1.8}, "I 5p": {"electrons_per_atom": 2.2, "centre_eV": -5.25, "lower_mark_eV": -7.1, "upper_mark_eV": -2.0}, "O 2p": {"electrons_per_atom": 4.8, "centre_eV": -2.59, "lower_mark_eV": -5.8, "upper_mark_eV": -0.8}}, "shares_within_0.3_eV_of_the_valence_band_top_percent": {"O 2p": 77, "I 5p": 7, "V 3d": 2, "the rest": 13}, "shares_within_0.3_eV_of_the_conduction_band_bottom_percent": {"V 3d": 78, "O 2p": 17, "I 5p": 3, "the rest": 2}, "shares_of_the_highest_filled_state_percent": {"O 2p": 78, "I 5p": 7, "V 3d": 2, "the rest": 13}, "shares_of_the_lowest_empty_state_percent": {"V 3d": 73, "O 2p": 16, "I 5p": 8, "the rest": 3}}, "ground_state": {"method": "r²SCAN", "program": "our DFT code", "energy_above_hull_meV_per_atom": 0, "magnetic_order": "none"}, "notes_on_the_results": {"notes": ["The highest energy at which Cs 5p holds most of the states is −5.89 eV, with no empty range between that and the next filled states."]}, "run_times": {"this_property": ["Our DFT code, r²SCAN single point with density of states (38 atoms, 4×4×4 k-mesh, 9×9×9 k-mesh for the density of states): 7.0 min on 16 vCPUs (Intel Xeon)."]}}